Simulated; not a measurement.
{"formula": "MgBe2S3", "space_group": "Cc", "property": "point defect", "of": {"defect": "interstitial H"}, "method": {"name": "HSE06 supercell at one k-point, with the atoms held where r²SCAN left them after a search in PBEsol, and corrected for its size", "program": "VASP 6.6.1, with our DFT code for the band gap and the permittivities, and pydefect 0.10.1 for the correction", "known_error": "Hydrogen's levels were 0.09 eV from measured ones on average in eight semiconductors, though in wide gaps it came out deep where a shallow state is also seen."}, "notes": ["Charges from +1 to −1 were calculated, in a supercell of 48 atoms whose images lie 9.5 Å apart. There, at one mean-value k-point, away from Γ, VASP relaxed eleven defect structures with PBEsol, and then, with r²SCAN, the best at each charge that the defect held. A relaxation stops, often at its first step in the second functional, once it is predicted to gain under 4 meV more in the first or 8 meV in the second, and that gain is counted. One that runs out of steps may have up to 50 meV left. The size correction (after Kumagai and Oba) uses a static permittivity of 7.2 to 7.5 by axis.", "Only its likeliest places were calculated, so a lower one may have been missed. Only the nearest neighbours are listed, so longer bonds may be left out.", "The remaining notes are on the crystal's structure and ground state.", "The gap in r²SCAN is typically 20 to 30% too narrow, by our tests."], "caution": "Some of these results are doubtful; see the notes after them.", "structure": {"cell": {"a": 6.264, "b": 10.977, "c": 6.203, "beta": 108.31}, "sites": [["Mg", "4a", 0, 0.0883, 0], ["Be", "4a", 0.0028, 0.4168, 0.994], ["Be", "4a", 0.4956, 0.243, 0.9931], ["S", "4a", 0.3538, 0.3978, 0.0944], ["S", "4a", 0.3583, 0.2302, 0.627], ["S", "4a", 0.4072, 0.0803, 0.1303]], "relaxed_in": "r²SCAN", "starting_structure": "a calculated one from the Alexandria database"}, "values": {"host_band_gap_eV": 4.12, "stable_charges": [1, -1], "transition_levels": [{"charges": "+1/-1", "above_valence_band_eV": 2.3, "below_conduction_band_eV": 1.82}]}, "ground_state": {"method": "r²SCAN", "program": "our DFT code", "energy_above_hull_meV_per_atom": 66, "magnetic_order": "none"}, "notes_on_the_results": {"notes": ["VASP then ran HSE06 on three of the defect's structures and on the perfect cell, with the atoms held. Those are the states that were stable in r²SCAN or might become so, and the hybrid hasn't tested any other charge. The valence-band top is the perfect cell's highest level, moved by r²SCAN's step from its k-point to the true top, and the gap of 4.1 eV is HSE06's by our DFT code.", "As the Fermi level rises through the gap, the defect's charge goes from +1 to −1. (+1/−1) lies 2.30 eV above the valence-band top and 1.82 eV below the conduction-band bottom. It takes more than one electron at once (negative U), and there the charge 0 lies 0.92 eV higher.", "Counting from the valence-band top, the study from r²SCAN's energies, in the same gap, has (+1/−1) at 2.28 eV.", "At a charge of +1, it has 1 S at 1.35 Å. At a charge of −1, it has 1 Be at 1.44 Å and 2 Mg at 1.90 to 1.98 Å, and one Be atom has moved 0.8 Å towards it.", "HSE06 often makes so wide a gap too narrow, by a few tenths of an eV or, in the widest, by over 2 eV, so levels may lie further from one edge or both than is given, and one just inside the true gap may be missed."]}, "run_times": {"this_property": ["Our DFT code, r²SCAN single point (12 atoms, 60 k-points): 6 s on 4 vCPUs (AMD EPYC).", "Our DFT code, HSE06 single point with band energies (12 atoms, 3×3×3 k-mesh, bands at 2 k-points): 29 s on 16 vCPUs (AMD EPYC).", "Our DFT code, r²SCAN single point with band energies (12 atoms, 108 k-points, bands at 4 k-points): 7 s on 16 vCPUs (Intel Xeon).", "Our DFT code, r²SCAN DFPT Γ-point phonons, permittivity and Born charges with their ground state (12 atoms, 60 k-points, further k-points of its own for the field's response): 31 s on 16 vCPUs (Intel Xeon).", "pydefect, finite-size charge corrections, 13 runs: 2 s each on 4 vCPUs, summing to 26 s.", "Its runs, timed or not, include those on the perfect crystal, and the semilocal search for the defect's structures."]}}